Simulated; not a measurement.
{"formula": "Fr2KSmF6", "space_group": "Fm-3m", "property": "relaxed structure and formation energy", "method": {"name": "r²SCAN", "program": "our DFT code", "known_error": "On compounds of trivalent lanthanides with 4f in the core in our tests, it missed measured volumes by 1.5% and five formation enthalpies by 0.1 eV per atom on average."}, "notes": ["DFT took every step of the relaxation. No distortion of lower symmetry was looked for, except any that an order of spins or orbitals brings, so the crystal may be unstable against one.", "The values with spin–orbit coupling rest on a further run, with no atom moved. All the others leave it out.", "The hull is built from a list of measured and predicted phases of these elements, in the same method. Most of those were relaxed by a learned potential and then loosely by DFT, which in a few left the potential's cell as it was.", "Our list of phases has no other structure of this formula, so none was compared.", "Nearly all the compounds of Fr from which the hull is built are copies of like elements' compounds, so a missing competing phase is likelier than usual.", "Sm is calculated as trivalent, with its 4f electrons held in the core, so their moment and levels are left out. Its PAW file is pslibrary's, regenerated with an added f projector that was set by agreement with VASP.", "Holding 4f in the core leaves false steps in formation energy from one lanthanide to the next. The energy above the hull mostly cancels these steps. A frozen 4f shell overstates the lanthanides' contraction. In our r²SCAN tests against measured cells, insulators' volumes were typically 2% too large with Pr or Nd and 1 to 2% too small with Dy to Tm, against 0.5% too large with Y, La or Lu. Sm's empty 4f level may really lie below the conduction band, and narrow the gap.", "Francium has no stable isotope, so this crystal is radioactive.", "The gap in r²SCAN is usually too narrow, unless a real 4f level lies inside it.", "Its values with spin–orbit coupling are our DFT code's without it, plus the changes that VASP finds in r²SCAN, since our DFT code can't add it with our PAW files that hold 4f electrons in the core."], "values": {"formation_energy_eV_per_atom": -3.526, "energy_above_hull_meV_per_atom": 0, "band_gap_eV": 6.98, "gap_is_direct": true, "least_direct_gap_eV": 6.98, "density_g_per_cm3": 5.6, "volume_Å3_per_atom": 22.23, "magnetic_order_without_4f_moments": "none", "formation_energy_with_spin_orbit_eV_per_atom": -3.521, "band_gap_with_spin_orbit_eV": 6.89, "least_direct_gap_with_spin_orbit_eV": 6.89, "dimensions_of_bonding": 3, "is_polar": false, "nearest_neighbours_Å": {"Sm–F": 2.24, "K–F": 2.57, "Fr–F": 3.4}, "neighbours": {"Fr": "12 F at 3.40 Å [FrF₁₂ cuboctahedron]", "K": "6 F at 2.57 Å [KF₆ octahedron]", "Sm": "6 F at 2.24 Å [SmF₆ octahedron]", "F": "1 Sm at 2.24 Å, 1 K at 2.57 Å and 4 Fr at 3.40 Å"}, "lowest_mixture_of_other_formulas": [{"formula": "KSmF4", "space_group": "Pnma", "share_of_atoms": 0.6, "formation_energy_eV_per_atom": -4.025, "structure_is_from": "the Materials Project"}, {"formula": "FrF", "space_group": "Fm-3m", "share_of_atoms": 0.4, "formation_energy_eV_per_atom": -2.761, "structure_is_by_analogy": true}], "energy_above_that_mixture_meV_per_atom": -7}, "structure": {"cell": {"a": 9.615}, "sites": [["Fr", "8c", 0.25, 0.25, 0.25], ["K", "4a", 0, 0, 0], ["Sm", "4b", 0.5, 0.5, 0.5], ["F", "24e", 0.2675, 0, 0]], "relaxed_in": "r²SCAN", "before_relaxation": {"source": "a guess, made by putting other elements into another crystal's structure, with its cell estimated from like compounds, by learned potentials and a fit to DFT's volumes", "space_group": "Fm-3m", "cell": {"a": 9.736}, "sites": [["Fr", "8c", 0.25, 0.25, 0.25], ["K", "4a", 0, 0, 0], ["Sm", "4b", 0.5, 0.5, 0.5], ["F", "24e", 0.2689, 0, 0]]}}, "notes_on_the_results": {"notes": ["The formation energy is relative to bcc Fr (a calculated form, as the solid has never been made), bcc K, rhombohedral Sm and F₂ molecules.", "The relaxed crystal is itself among the listed phases, one built by analogy with a form of Cs₂KPrF₆.", "No moments survive from a start with parallel spins.", "The band gap is direct, at Γ. The valence bands are as high at a point near k = (0.33, 0, 0), to within 0.01 eV. Here k is in the reciprocal axes of the conventional cell.", "In VASP's r²SCAN, the gap with spin–orbit coupling is 6.89 eV, against 6.98 eV without it."]}, "run_times": {"relaxation_and_ground_state": ["Our DFT code, r²SCAN single point, 2 runs (10 atoms): 11 s (6×6×6 k-mesh) and 21 s (4×4×4 k-mesh, spin-polarised) on 4 vCPUs (Intel Xeon).", "Our DFT code, r²SCAN relaxation (10 atoms, 4×4×4 k-mesh, 5 steps): 31 s on 4 vCPUs (Intel Xeon).", "Our DFT code, r²SCAN single point with band energies, 2 runs (10 atoms, 4×4×4 k-mesh): 12 s (bands at 8 k-points) and 13 s (bands at 21 k-points) on 4 vCPUs (Intel Xeon)."]}}